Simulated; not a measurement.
{"formula": "UNpO5", "space_group": "C2/c", "property": "refractive index and optical absorption", "method": {"name": "r²SCAN by independent particles, moved to HSE06's gap, without excitons, local fields, phonons or spin–orbit coupling", "program": "dft", "known_error": "We have no test on magnets, and in our tests on 54 other crystals with direct gaps over 1.2 eV, it missed the refractive index measured below the gap by 3% on average."}, "notes": ["Spin–orbit coupling, which is left out, splits a partly filled f shell, and may change the gap and this spectrum markedly.", "The onsets share the error of HSE06's gap. We have no test on such magnets, and in our tests on four magnetic dioxides of actinides HSE06 missed the measured gap by 0.3 eV on average.", "The remaining notes are on the crystal's structure and ground state.", "A partly filled 5f shell has several states in r²SCAN, and a calculation can end in one that is up to 0.1 eV per atom above the lowest, with another gap and another ranking of the magnetic orders.", "The ground state's moments on uranium and neptunium are the spins alone, without the orbital moments that spin–orbit coupling brings. The real moments on uranium and neptunium, and their order, may be quite different, or they may vanish.", "r²SCAN puts the filled 5f levels of uranium and neptunium too high and the empty ones too low, so the real gap may be much wider than r²SCAN's, as it was by 1.5 to 2 eV in our tests of three dioxides.", "The ground state's two gaps alone don't show whether spin–orbit coupling has inverted the bands.", "With spin–orbit coupling a gap in r²SCAN is usually too narrow, unless the bands are inverted, so it needn't be nearer the real one than the gap without.", "r²SCAN can choose the wrong magnetic order, or give one to a crystal that really has none."], "values": {"refractive_index_at_long_wavelengths": 2.08, "electronic_permittivity": 4.32, "refractive_index_at_589_nm": 2.17, "refractive_index_at_589_nm_by_polarisation": {"perpendicular to the bc plane": 2.12, "along c": 2.14, "along b": 2.25}, "birefringence_at_long_wavelengths": 0.109, "birefringence_at_589_nm": 0.132, "abbe_number": null, "onset_of_direct_absorption_at_1_per_μm_eV": 2.57, "onset_above_band_gap_eV": 0.0, "onset_of_direct_absorption_at_10_per_μm_eV": 3.71, "direct_absorption_at_589_nm_per_μm": 0, "efficiency_of_an_ideal_solar_cell_0.5_μm_thick_by_direct_absorption_percent": 10.4}, "structure": {"cell": {"a": 9.272, "b": 6.674, "c": 8.052, "beta": 115.58}, "sites": [["U", "4e", 0, 0.463, 0.25], ["Np", "4a", 0, 0, 0], ["O", "4e", 0, 0.1045, 0.25], ["O", "8f", 0.0081, 0.2978, 0.9651], ["O", "8f", 0.2286, 0.4685, 0.3613]], "relaxed_in": "r²SCAN", "starting_structure": "a calculated one from the Alexandria database"}, "ground_state": {"method": "r²SCAN", "program": "dft", "energy_above_hull_meV_per_atom": 38, "magnetic_order": "antiferromagnetic"}, "notes_on_the_results": {"notes": ["Every transition is moved up by 1.95 eV, which makes the least direct gap 2.57 eV, as in HSE06. That is also its band gap.", "The transition across r²SCAN's least direct gap is forbidden or nearly so: its Kane energy 2|p|²/m is under 0.01 eV. No transition at that point up to 3.0 eV higher has a mean Kane energy of 1 eV.", "Some polarisation reaches 1 per μm at 2.57 eV, and at 3.67 eV all of them do, a spread of 1.09 eV. The first polarisation lies at 4° from c and the last at 48° from a, 90° apart. In between, the strongest absorption falls back to 0.41 per μm, at 3.19 eV.", "Up to 10 eV, the mean ε₂, smoothed by 0.1 eV, has peaks of 1.1 at 2.8 eV, 0.85 at 3.7 eV, 4.5 at 6.2 eV and 5.2 at 8.9 eV.", "The mean index rises by 0.1938 from 656 to 486 nm, for an Abbe number of 6.0, which doesn't count, since the crystal absorbs at or near those wavelengths.", "Sunlight (AM1.5G) offers 5.4 mA/cm² above the band gap of 2.57 eV, of which a film 500 nm thick on a mirror, with no reflection at its front, absorbs 5.0. With only the radiative loss of a perfect absorber with that gap, a film's efficiency would be 10.4%. That is as uncertain as the absorption near the edge.", "The shift exceeds the gap that it corrects, so the strength of the absorption near the edge is uncertain. Where that absorption is strong, the index is uncertain too, even at long wavelengths. In a magnet one shift for all transitions is crude, and those within an ion's own shell, which colour many such crystals, are missing. With uranium and Np, spin–orbit coupling could lower the edge by anything from almost nothing to about 1.2 eV, and no value from this spectrum is corrected for that. If p, d or f levels of uranium and Np form a band edge, spin–orbit coupling mixes them, which can brighten a weak or forbidden transition, though not one that parity forbids, and can shrink the spread between polarisations. r²SCAN misplaces the f levels of uranium and Np, so the transitions from or to them are unreliable."]}, "run_times": {"this_property": ["HSE06 single point with band energies, 2 runs (28 atoms, 24 k-points, bands at 5 k-points, spin-polarised): 8.9 to 9.2 min each on 32 vCPUs (AMD EPYC).", "PBEsol+U single point, 2 runs (28 atoms, 8 k-points, spin-polarised): 46 to 80 s each on 4 vCPUs (AMD EPYC).", "PBEsol+U search for the lowest filling of the orbitals (28 atoms, 8 k-points, spin-polarised, light settings): 7.2 min on 4 vCPUs (AMD EPYC).", "r²SCAN single point with independent-particle optics, 2 runs (28 atoms, 96 k-points, spin-polarised): 6.3 min (1 k-point for the optics, 133 empty bands) and 37 min (188 empty bands, k·p interpolation between the k-points) on 16 vCPUs.", "Together these used 22 vCPU-hours."]}}